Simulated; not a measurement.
{"subject": "A step of wet etching: the Si–N bond of SiF₃–NHSiH₃, attacked in water by HF, with 3 further water molecules", "context": "The cluster is a free molecule that stands for one site of silicon nitride, with no lattice to hold it. The etchant is met in dilute HF. Clusters and etchants are crossed systematically, so this needn't be a workable etch, and one step's rate isn't a film's etch rate.", "cluster_smiles": "F[Si:1](F)(F)[NH:2][SiH3]", "etchant_smiles": "[FH:3]", "numbered_atoms": "1 is the centre, 2 leaves it, and 3 or an atom like it attacks. Protons on N, O, S and halogens are free to move, so the names are of the starting forms.", "total_charge": 0, "method": {"search": "A learned potential (OrbMol-v2), with a correction for the solvent that we fitted to DFT, searched at random for the complexes, intermediates and saddles, with protons passing directly or by way of the other molecules. It kept only paths on which the named etchant breaks the named bond, though a water may bind the centre too, and which leave the cluster's other bonds whole. So an attack by another of the molecules, on another bond or on a capping group may be faster. Most of that search ran on a quicker network that we taught to copy the potential, which then refined the lowest. All structures are closed shells, so no path by way of radicals, or of the solid's own electrons and holes, was searched.", "structures_and_vibrations": "B3LYP-D4 in PySCF, in a C-PCM continuum of water with SMD's radii (but at least 2 Å for metals), then converged the lowest candidates, followed each saddle downhill to both its ends by relaxations in short steps, and gave the vibrations, by differences of its forces. Its basis is def2-SVP on H to F, and def2-TZVP on heavier atoms without the main groups' f functions, with diffuse functions on N, chalcogens and halogens. Every structure, vibration and energy here is from DFT or beyond. ", "energies": "Final energies are single points by PySCF, in the def2-TZVPD basis with density fitting, in SMD's continuum of water at 25 °C, with SMD18's radii for Br and I and at least 2 Å for each metal. Elements past Kr have def2's scalar-relativistic core potentials, and there is no other relativity, no spin–orbit coupling and no counterpoise correction. The second continuum is C-PCM, with 1.2 times the van der Waals radii (1.32 Å for H, and at least 2.4 Å for metals) and no surface tensions. The values in a vacuum are on the same structures. There most ions with two or more negative charges don't bind their last electrons, which only the basis holds in. CCSD(T) is a composite estimate of its basis limit in a vacuum, with ωB97M-V's solvation energy added: Hartree–Fock in quadruple zeta, MP2's correlation extrapolated from triple and quadruple zeta (both by PySCF), and Psi4's DLPNO-CCSD(T) less its local MP2 in triple zeta, with its normal cut-offs, but for a tight one on pairs and looser ones on triples. The bases are jun-cc-pV(n+d)Z for H, B to F and Al to Cl, cc-pwCVnZ for the d block, and aug-cc-pwCVnZ less its highest diffuse shell for the heavier p block, with core potentials from Cu on. The d block's outer cores and the heavier p block's d shells are correlated, and other cores are frozen. On 14 small reactions of ours, the local approximation was 0.014 eV (0.6% of their mean size) from canonical CCSD(T) on average, and at most 0.04 eV (3%), and bound every complex a little too weakly.", "charges_and_bond_orders": "Charges, Wiberg's bond orders (both in intrinsic atomic orbitals) and frontier levels are ωB97M-V's in SMD. Atoms are numbered by their lines in that point's own structure, and angles are in degrees.", "free_energies": "A free energy adds to each method's energy the zero-point and thermal terms of a rigid rotor and harmonic oscillator, with Grimme's free-rotor entropy for soft modes, at 1 mol/L. Each state is the lowest arrangement that was found for it, with no symmetry number or entropy of conformers, so values are for one bond. Changes of conformer and of hydrogen bonds, the moves of protons away from an intermediate's centre or within the reactants' and products' complexes, and a metal's uptake of water are all taken to be fast.", "barriers_and_rates": "The barrier is the largest rise in free energy along the path, from the separate reactants, their complex, or any intermediate that is reached before that rise's top. B3LYP-D4, with estimated thermal terms, judges which minima off the path are so reached. But where such a minimum seemed deep enough to raise the barrier, and its way in lay within about 30 kJ/mol of that top, ωB97M-V at 25 °C settles it for all methods. Every method's barrier is along the path that is lowest by ωB97M-V, which needn't be its own lowest. Rates are Eyring's, with no tunnelling or recrossing. The continuum is that of pure water at 25 °C at every temperature, which is a rough stand-in for a hot or concentrated bath, and its own entropy is counted in the energy. Bringing molecules together costs a gas's entropy here, so a barrier from the separate reactants probably grows too fast with temperature, by roughly 15 kJ/mol in 100 K, and these rates give no reliable activation energy."}, "known_errors": "These calculations missed their check against measurements, in every method. On 31 measured rates of molecules in water, ωB97M-V's barriers are 13 kJ/mol (17%) off on average, which is over a hundredfold in rate. It orders 49 of 53 clearly different pairs of molecules' rates rightly, but its differences are about as far off as the measured ones are large. Against 19 etch rates of Si, Ge and their compounds, each taken as one site's barrier, it's 27 kJ/mol (30%) off, and orders only 16 of 21 clear pairs rightly, so it doesn't predict selectivities. Its 22 activation energies are 30 kJ/mol (51%) too low on average. No molecule tested an oxidation, fluoride's attack on Si, or any bond of Si or Ge but Si–O, and nothing tested HfO₂, ZrO₂, a low-k film or any III–V compound but AlN. For Si–N bonds, ωB97M-V's barriers are 38 kJ/mol (40%) too low on average against six etch rates of silicon nitride, and they wrongly make it faster than silica in dilute HF. In our own tests, three new searches in place of the one, with an earlier and less thorough way of following them up, moved 102 barriers by 4 kJ/mol (6%) on average, 13 of them by over 10, and by at most 26. Converging and vibrating the structures again in a triple-zeta basis on every atom moved 21 smaller cases' barriers by 1.2 kJ/mol (1.4%) on average, and by at most 4. The forces leave out the grid's response. Adding it, on a finer grid, moved 34 structures' free energies by 0.3 kJ/mol on average (0.4% of a typical barrier), and by at most 3.", "separate_reactants": {"about": "The zero of every level is the cluster alone at 1 mol/L, and the etchant together with its waters at 1 mol/L, each in the continuum.", "cluster": {"centre": "Si2", "centre's_charge": 2.09, "centre's_neighbours": [{"atoms": "Si2–N5", "group": "NH(Si), which leaves", "length_ang": 1.665, "bond_order": 0.86, "charge": -1.22, "hydrogen_bonds_accepted": 0}, {"atoms": "Si2–F1", "group": "F", "length_ang": 1.595, "bond_order": 0.65, "charge": -0.57, "hydrogen_bonds_accepted": 0, "angle_from_the_leaving_atom": 115}, {"atoms": "Si2–F3", "group": "F", "length_ang": 1.59, "bond_order": 0.65, "charge": -0.57, "hydrogen_bonds_accepted": 0, "angle_from_the_leaving_atom": 111}, {"atoms": "Si2–F4", "group": "F", "length_ang": 1.592, "bond_order": 0.65, "charge": -0.57, "hydrogen_bonds_accepted": 0, "angle_from_the_leaving_atom": 113}], "highest_filled_eV": -10.574, "lowest_empty_eV": 0.729, "imaginary_modes_counted_as_real_per_cm": ["52i"]}, "etchant_with_its_waters": {"molecules": "HF + 3 H₂O", "highest_filled_eV": -11.694}}, "mechanism": "associative: the centre takes a new group, and the bond breaks afterwards", "lowest_path_found": [{"point": "the reactants' complex", "molecules": "Si₂H₄NF₃ + HF + 3 H₂O", "free_energy_at_25_C_kJ_per_mol": {"ωB97M-V": 28.3, "PBE0-D3(BJ)": 27.8, "r²SCAN-D4": 26.2, "LC-ωPBE-D3(BJ)": 29.4, "CCSD(T)": 31.1, "ωB97M-V in C-PCM": 31.7}, "energy_without_thermal_terms_by_ωB97M-V_kJ_per_mol": -21.6, "centre": "Si2", "centre's_charge": 2.07, "centre's_neighbours": [{"atoms": "Si2–N5", "group": "NH(Si), which leaves", "length_ang": 1.662, "bond_order": 0.87, "charge": -1.22, "hydrogen_bonds_accepted": 0}, {"atoms": "Si2–F1", "group": "F", "length_ang": 1.597, "bond_order": 0.64, "charge": -0.57, "hydrogen_bonds_accepted": 0, "angle_from_the_leaving_atom": 116}, {"atoms": "Si2–F3", "group": "F", "length_ang": 1.592, "bond_order": 0.66, "charge": -0.57, "hydrogen_bonds_accepted": 0, "angle_from_the_leaving_atom": 112}, {"atoms": "Si2–F4", "group": "F", "length_ang": 1.595, "bond_order": 0.65, "charge": -0.57, "hydrogen_bonds_accepted": 0, "angle_from_the_leaving_atom": 112}]}, {"point": "saddle 1", "what": "Between the two ends of its descents, Si2–F7 forms, H15 moves from F7 to O9 and H19 moves from O9 to O8.", "unstable_mode_per_cm": "168i", "that_mode_mostly_changes": ["Si2–F7", "O9–H15", "F7–H15"], "free_energy_at_25_C_kJ_per_mol": {"ωB97M-V": 33.0, "PBE0-D3(BJ)": 34.3, "r²SCAN-D4": 27.2, "LC-ωPBE-D3(BJ)": 34.9, "CCSD(T)": 41.8, "ωB97M-V in C-PCM": 37.8}, "energy_without_thermal_terms_by_ωB97M-V_kJ_per_mol": -17.5, "centre": "Si2", "centre's_charge": 2.04, "centre's_neighbours": [{"atoms": "Si2–N5", "group": "NH(Si), which leaves", "length_ang": 1.689, "bond_order": 0.82, "charge": -1.2, "hydrogen_bonds_accepted": 1}, {"atoms": "Si2–F1", "group": "F", "length_ang": 1.597, "bond_order": 0.65, "charge": -0.57, "hydrogen_bonds_accepted": 0, "angle_from_the_leaving_atom": 121}, {"atoms": "Si2–F3", "group": "F", "length_ang": 1.62, "bond_order": 0.6, "charge": -0.59, "hydrogen_bonds_accepted": 0, "angle_from_the_leaving_atom": 101}, {"atoms": "Si2–F4", "group": "F", "length_ang": 1.597, "bond_order": 0.65, "charge": -0.57, "hydrogen_bonds_accepted": 0, "angle_from_the_leaving_atom": 120}, {"atoms": "Si2–F7", "group": "FH", "length_ang": 2.357, "bond_order": 0.16, "charge": -0.58, "hydrogen_bonds_accepted": 0, "angle_from_the_leaving_atom": 80}], "other_changing_bonds": [{"atoms": "F7–H15", "length_ang": 1.114, "bond_order": 0.43}, {"atoms": "O9–H15", "length_ang": 1.237, "bond_order": 0.39}]}, {"point": "intermediate 1", "what": "an adduct", "molecules": "Si₂H₄NF₄⁻ + H₃O⁺ + 2 H₂O", "free_energy_at_25_C_kJ_per_mol": {"ωB97M-V": -0.8, "PBE0-D3(BJ)": -0.6, "r²SCAN-D4": -8.3, "LC-ωPBE-D3(BJ)": -2.3, "CCSD(T)": 10.3, "ωB97M-V in C-PCM": 13.0}, "energy_without_thermal_terms_by_ωB97M-V_kJ_per_mol": -64.7, "centre": "Si2", "centre's_charge": 2.0, "centre's_neighbours": [{"atoms": "Si2–N5", "group": "NH(Si), which leaves", "length_ang": 1.732, "bond_order": 0.74, "charge": -1.19, "hydrogen_bonds_accepted": 1}, {"atoms": "Si2–F1", "group": "F", "length_ang": 1.687, "bond_order": 0.53, "charge": -0.65, "hydrogen_bonds_accepted": 0, "angle_from_the_leaving_atom": 93}, {"atoms": "Si2–F3", "group": "F", "length_ang": 1.638, "bond_order": 0.59, "charge": -0.6, "hydrogen_bonds_accepted": 0, "angle_from_the_leaving_atom": 122}, {"atoms": "Si2–F4", "group": "F", "length_ang": 1.635, "bond_order": 0.6, "charge": -0.6, "hydrogen_bonds_accepted": 0, "angle_from_the_leaving_atom": 123}, {"atoms": "Si2–F7", "group": "F", "length_ang": 1.738, "bond_order": 0.46, "charge": -0.61, "hydrogen_bonds_accepted": 1, "angle_from_the_leaving_atom": 89}]}, {"point": "saddle 2", "what": "Between the two ends of its descents, H17 moves from O8 to O10 and H20 moves from O10 to N5.", "unstable_mode_per_cm": "902i", "that_mode_mostly_changes": ["N5–H20", "O10–H20"], "free_energy_at_25_C_kJ_per_mol": {"ωB97M-V": 2.1, "PBE0-D3(BJ)": -1.5, "r²SCAN-D4": -9.1, "LC-ωPBE-D3(BJ)": -1.6, "CCSD(T)": 11.1, "ωB97M-V in C-PCM": 9.6}, "energy_without_thermal_terms_by_ωB97M-V_kJ_per_mol": -51.1, "centre": "Si2", "centre's_charge": 2.03, "centre's_neighbours": [{"atoms": "Si2–N5", "group": "NH(Si), which leaves", "length_ang": 1.783, "bond_order": 0.63, "charge": -1.09, "hydrogen_bonds_accepted": 1}, {"atoms": "Si2–F1", "group": "F", "length_ang": 1.714, "bond_order": 0.48, "charge": -0.61, "hydrogen_bonds_accepted": 1, "angle_from_the_leaving_atom": 89}, {"atoms": "Si2–F3", "group": "F", "length_ang": 1.63, "bond_order": 0.61, "charge": -0.59, "hydrogen_bonds_accepted": 0, "angle_from_the_leaving_atom": 120}, {"atoms": "Si2–F4", "group": "F", "length_ang": 1.678, "bond_order": 0.54, "charge": -0.64, "hydrogen_bonds_accepted": 0, "angle_from_the_leaving_atom": 91}, {"atoms": "Si2–F7", "group": "F", "length_ang": 1.628, "bond_order": 0.62, "charge": -0.59, "hydrogen_bonds_accepted": 0, "angle_from_the_leaving_atom": 122}], "other_changing_bonds": [{"atoms": "N5–H20", "length_ang": 1.333, "bond_order": 0.39}, {"atoms": "O8–H17", "length_ang": 1.531, "bond_order": 0.19}, {"atoms": "O10–H17", "length_ang": 1.029, "bond_order": 0.65}, {"atoms": "O10–H20", "length_ang": 1.192, "bond_order": 0.44}]}, {"point": "intermediate 2", "what": "an adduct", "molecules": "Si₂H₅NF₄ + 3 H₂O", "free_energy_at_25_C_kJ_per_mol": {"ωB97M-V": -24.0, "PBE0-D3(BJ)": -19.1, "r²SCAN-D4": -23.7, "LC-ωPBE-D3(BJ)": -23.0, "CCSD(T)": -22.8, "ωB97M-V in C-PCM": -21.3}, "energy_without_thermal_terms_by_ωB97M-V_kJ_per_mol": -81.2, "centre": "Si2", "centre's_charge": 2.06, "centre's_neighbours": [{"atoms": "Si2–N5", "group": "NH₂(Si), which leaves", "length_ang": 1.91, "bond_order": 0.48, "charge": -0.97, "hydrogen_bonds_accepted": 0}, {"atoms": "Si2–F1", "group": "F", "length_ang": 1.63, "bond_order": 0.59, "charge": -0.59, "hydrogen_bonds_accepted": 0, "angle_from_the_leaving_atom": 88}, {"atoms": "Si2–F3", "group": "F", "length_ang": 1.625, "bond_order": 0.6, "charge": -0.59, "hydrogen_bonds_accepted": 0, "angle_from_the_leaving_atom": 89}, {"atoms": "Si2–F4", "group": "F", "length_ang": 1.624, "bond_order": 0.61, "charge": -0.59, "hydrogen_bonds_accepted": 0, "angle_from_the_leaving_atom": 88}, {"atoms": "Si2–F7", "group": "F", "length_ang": 1.659, "bond_order": 0.57, "charge": -0.62, "hydrogen_bonds_accepted": 0, "angle_from_the_leaving_atom": 179}]}, {"point": "saddle 3", "what": "Between the two ends of its descents, Si2–O10 forms.", "unstable_mode_per_cm": "90i", "that_mode_mostly_changes": ["Si2–O10"], "free_energy_at_25_C_kJ_per_mol": {"ωB97M-V": -12.8, "PBE0-D3(BJ)": -4.2, "r²SCAN-D4": -12.6, "LC-ωPBE-D3(BJ)": -8.9, "CCSD(T)": -9.7, "ωB97M-V in C-PCM": -10.3}, "energy_without_thermal_terms_by_ωB97M-V_kJ_per_mol": -72.8, "centre": "Si2", "centre's_charge": 2.05, "centre's_neighbours": [{"atoms": "Si2–N5", "group": "NH₂(Si), which leaves", "length_ang": 1.922, "bond_order": 0.48, "charge": -0.96, "hydrogen_bonds_accepted": 0}, {"atoms": "Si2–F1", "group": "F", "length_ang": 1.619, "bond_order": 0.6, "charge": -0.59, "hydrogen_bonds_accepted": 0, "angle_from_the_leaving_atom": 92}, {"atoms": "Si2–F3", "group": "F", "length_ang": 1.63, "bond_order": 0.6, "charge": -0.6, "hydrogen_bonds_accepted": 0, "angle_from_the_leaving_atom": 87}, {"atoms": "Si2–F4", "group": "F", "length_ang": 1.651, "bond_order": 0.58, "charge": -0.61, "hydrogen_bonds_accepted": 0, "angle_from_the_leaving_atom": 171}, {"atoms": "Si2–F7", "group": "F", "length_ang": 1.643, "bond_order": 0.57, "charge": -0.58, "hydrogen_bonds_accepted": 1, "angle_from_the_leaving_atom": 86}, {"atoms": "Si2–O10", "group": "OH₂", "length_ang": 3.098, "bond_order": 0.05, "charge": -0.77, "hydrogen_bonds_accepted": 1, "angle_from_the_leaving_atom": 90}]}, {"point": "intermediate 3", "what": "an adduct", "molecules": "Si₂H₇NOF₄ + 2 H₂O", "free_energy_at_25_C_kJ_per_mol": {"ωB97M-V": -49.9, "PBE0-D3(BJ)": -39.3, "r²SCAN-D4": -51.4, "LC-ωPBE-D3(BJ)": -49.0, "CCSD(T)": -41.1, "ωB97M-V in C-PCM": -43.5}, "energy_without_thermal_terms_by_ωB97M-V_kJ_per_mol": -125.3, "centre": "Si2", "centre's_charge": 1.99, "centre's_neighbours": [{"atoms": "Si2–N5", "group": "NH₂(Si), which leaves", "length_ang": 1.955, "bond_order": 0.44, "charge": -0.94, "hydrogen_bonds_accepted": 0}, {"atoms": "Si2–F1", "group": "F", "length_ang": 1.677, "bond_order": 0.52, "charge": -0.64, "hydrogen_bonds_accepted": 0, "angle_from_the_leaving_atom": 88}, {"atoms": "Si2–F3", "group": "F", "length_ang": 1.669, "bond_order": 0.54, "charge": -0.63, "hydrogen_bonds_accepted": 0, "angle_from_the_leaving_atom": 89}, {"atoms": "Si2–F4", "group": "F", "length_ang": 1.674, "bond_order": 0.52, "charge": -0.64, "hydrogen_bonds_accepted": 0, "angle_from_the_leaving_atom": 88}, {"atoms": "Si2–F7", "group": "F", "length_ang": 1.691, "bond_order": 0.52, "charge": -0.6, "hydrogen_bonds_accepted": 1, "angle_from_the_leaving_atom": 178}, {"atoms": "Si2–O9", "group": "OH₂", "length_ang": 1.878, "bond_order": 0.4, "charge": -0.69, "hydrogen_bonds_accepted": 0, "angle_from_the_leaving_atom": 88}]}, {"point": "saddle 4", "what": "Between the two ends of its descents, Si2–N5 breaks and H18 moves from O8 to O9.", "unstable_mode_per_cm": "52i", "that_mode_mostly_changes": ["Si2–N5"], "free_energy_at_25_C_kJ_per_mol": {"ωB97M-V": -4.1, "PBE0-D3(BJ)": 2.1, "r²SCAN-D4": -10.7, "LC-ωPBE-D3(BJ)": -1.7, "CCSD(T)": 6.1, "ωB97M-V in C-PCM": 11.2}, "energy_without_thermal_terms_by_ωB97M-V_kJ_per_mol": -63.7, "centre": "Si2", "centre's_charge": 2.05, "centre's_neighbours": [{"atoms": "Si2–N5", "group": "NH₂(Si), which leaves", "length_ang": 3.324, "bond_order": 0.03, "charge": -1.03, "hydrogen_bonds_accepted": 0}, {"atoms": "Si2–F1", "group": "F", "length_ang": 1.683, "bond_order": 0.53, "charge": -0.64, "hydrogen_bonds_accepted": 0, "angle_from_the_leaving_atom": 91}, {"atoms": "Si2–F3", "group": "F", "length_ang": 1.694, "bond_order": 0.51, "charge": -0.62, "hydrogen_bonds_accepted": 1, "angle_from_the_leaving_atom": 82}, {"atoms": "Si2–F4", "group": "F", "length_ang": 1.629, "bond_order": 0.6, "charge": -0.6, "hydrogen_bonds_accepted": 0, "angle_from_the_leaving_atom": 174}, {"atoms": "Si2–F7", "group": "F", "length_ang": 1.637, "bond_order": 0.6, "charge": -0.6, "hydrogen_bonds_accepted": 0, "angle_from_the_leaving_atom": 67}, {"atoms": "Si2–O8", "group": "OH", "length_ang": 1.692, "bond_order": 0.64, "charge": -0.84, "hydrogen_bonds_accepted": 1, "angle_from_the_leaving_atom": 72}], "other_changing_bonds": [{"atoms": "O8–H18", "length_ang": 1.469, "bond_order": 0.21}, {"atoms": "O9–H18", "length_ang": 1.047, "bond_order": 0.61}], "other_imaginary_modes_counted_as_real_per_cm": ["28i"]}, {"point": "the products' complex", "molecules": "SiHOF₄⁻ + SiH₆N⁺ + 2 H₂O", "free_energy_at_25_C_kJ_per_mol": {"ωB97M-V": -63.0, "PBE0-D3(BJ)": -57.3, "r²SCAN-D4": -65.3, "LC-ωPBE-D3(BJ)": -61.6, "CCSD(T)": -58.8, "ωB97M-V in C-PCM": -62.0}, "energy_without_thermal_terms_by_ωB97M-V_kJ_per_mol": -126.8, "centre": "Si2", "centre's_charge": 2.05, "centre's_neighbours": [{"atoms": "Si2–N5", "group": "NH₃(Si), which leaves", "length_ang": 3.86, "bond_order": 0, "charge": -0.79, "hydrogen_bonds_accepted": 0}, {"atoms": "Si2–F1", "group": "F", "length_ang": 1.705, "bond_order": 0.49, "charge": -0.62, "hydrogen_bonds_accepted": 1}, {"atoms": "Si2–F3", "group": "F", "length_ang": 1.686, "bond_order": 0.53, "charge": -0.64, "hydrogen_bonds_accepted": 0}, {"atoms": "Si2–F4", "group": "F", "length_ang": 1.64, "bond_order": 0.58, "charge": -0.59, "hydrogen_bonds_accepted": 0}, {"atoms": "Si2–F7", "group": "F", "length_ang": 1.632, "bond_order": 0.6, "charge": -0.6, "hydrogen_bonds_accepted": 0}, {"atoms": "Si2–O10", "group": "OH", "length_ang": 1.662, "bond_order": 0.7, "charge": -0.89, "hydrogen_bonds_accepted": 1}], "imaginary_modes_counted_as_real_per_cm": ["24i"]}], "barrier": {"at_25_C_kJ_per_mol": {"ωB97M-V": 45.7, "PBE0-D3(BJ)": 41.4, "r²SCAN-D4": 40.6, "LC-ωPBE-D3(BJ)": 47.4, "CCSD(T)": 47.2, "ωB97M-V in C-PCM": 54.7}, "range_over_the_methods_kJ_per_mol": 14.1, "that_range_as_percent_of_ωB97M-V's_barrier": 31, "by_ωB97M-V_it_runs": "from intermediate 3 to saddle 4", "its_parts_by_ωB97M-V_kJ_per_mol": {"energy_in_a_vacuum": 93.5, "the_continuum": -31.9, "zero_point_energy": -11.3, "thermal_enthalpy": 1.6, "minus_T_times_entropy": -6.2}, "the_same_rise_by_the_structures'_B3LYP-D4_kJ_per_mol": 42.2}, "rates": [{"celsius": 25, "barrier_by_ωB97M-V_kJ_per_mol": 45.7, "log10_of_the_rate_per_second_with_1_mol_per_L_of_etchant": {"ωB97M-V": 4.8, "PBE0-D3(BJ)": 5.5, "r²SCAN-D4": 5.7, "LC-ωPBE-D3(BJ)": 4.5, "CCSD(T)": 4.5, "ωB97M-V in C-PCM": 3.2}}, {"celsius": 80, "barrier_by_ωB97M-V_kJ_per_mol": 45.2, "log10_of_the_rate_per_second_with_1_mol_per_L_of_etchant": {"ωB97M-V": 6.2, "PBE0-D3(BJ)": 6.4, "r²SCAN-D4": 6.9, "LC-ωPBE-D3(BJ)": 5.9, "CCSD(T)": 5.3, "ωB97M-V in C-PCM": 4.9}}], "other_minima": [{"point": "intermediate 4", "what": "an adduct", "molecules": "Si₂H₆NOF₄⁻ + H₃O⁺ + H₂O", "free_energy_at_25_C_kJ_per_mol": {"ωB97M-V": -15.1, "PBE0-D3(BJ)": -5.1, "r²SCAN-D4": -20.3, "LC-ωPBE-D3(BJ)": -14.4, "CCSD(T)": -0.4, "ωB97M-V in C-PCM": 4.8}, "energy_without_thermal_terms_by_ωB97M-V_kJ_per_mol": -85.6, "centre": "Si2", "centre's_charge": 1.95, "centre's_neighbours": [{"atoms": "Si2–N5", "group": "NH₂(Si), which leaves", "length_ang": 1.984, "bond_order": 0.41, "charge": -0.94, "hydrogen_bonds_accepted": 0}, {"atoms": "Si2–F1", "group": "F", "length_ang": 1.684, "bond_order": 0.54, "charge": -0.64, "hydrogen_bonds_accepted": 0, "angle_from_the_leaving_atom": 174}, {"atoms": "Si2–F3", "group": "F", "length_ang": 1.764, "bond_order": 0.43, "charge": -0.59, "hydrogen_bonds_accepted": 1, "angle_from_the_leaving_atom": 88}, {"atoms": "Si2–F4", "group": "F", "length_ang": 1.681, "bond_order": 0.52, "charge": -0.65, "hydrogen_bonds_accepted": 0, "angle_from_the_leaving_atom": 88}, {"atoms": "Si2–F7", "group": "F", "length_ang": 1.736, "bond_order": 0.47, "charge": -0.61, "hydrogen_bonds_accepted": 1, "angle_from_the_leaving_atom": 84}, {"atoms": "Si2–O8", "group": "OH", "length_ang": 1.717, "bond_order": 0.62, "charge": -0.96, "hydrogen_bonds_accepted": 0, "angle_from_the_leaving_atom": 90}], "imaginary_modes_counted_as_real_per_cm": ["18i"]}], "ways_into_side_wells": [{"from": "intermediate 3", "to": "intermediate 4", "point": "saddle 5", "what": "Between the two ends of its descents, H16 moves from O8 to O9 and H20 moves from O10 to O8.", "unstable_mode_per_cm": "213i", "that_mode_mostly_changes": ["O10–H20"], "free_energy_at_25_C_kJ_per_mol": {"ωB97M-V": -10.5, "PBE0-D3(BJ)": 2.2, "r²SCAN-D4": -14.4, "LC-ωPBE-D3(BJ)": -8.2, "CCSD(T)": 4.6, "ωB97M-V in C-PCM": 7.8}, "energy_without_thermal_terms_by_ωB97M-V_kJ_per_mol": -83.6, "centre": "Si2", "centre's_charge": 1.94, "centre's_neighbours": [{"atoms": "Si2–N5", "group": "NH₂(Si), which leaves", "length_ang": 1.983, "bond_order": 0.42, "charge": -0.93, "hydrogen_bonds_accepted": 0}, {"atoms": "Si2–F1", "group": "F", "length_ang": 1.695, "bond_order": 0.51, "charge": -0.65, "hydrogen_bonds_accepted": 0, "angle_from_the_leaving_atom": 86}, {"atoms": "Si2–F3", "group": "F", "length_ang": 1.749, "bond_order": 0.44, "charge": -0.59, "hydrogen_bonds_accepted": 1, "angle_from_the_leaving_atom": 86}, {"atoms": "Si2–F4", "group": "F", "length_ang": 1.693, "bond_order": 0.51, "charge": -0.65, "hydrogen_bonds_accepted": 0, "angle_from_the_leaving_atom": 88}, {"atoms": "Si2–F7", "group": "F", "length_ang": 1.723, "bond_order": 0.47, "charge": -0.63, "hydrogen_bonds_accepted": 1, "angle_from_the_leaving_atom": 86}, {"atoms": "Si2–O10", "group": "OH", "length_ang": 1.716, "bond_order": 0.64, "charge": -0.94, "hydrogen_bonds_accepted": 0, "angle_from_the_leaving_atom": 176}], "other_changing_bonds": [{"atoms": "O8–H16", "length_ang": 1.405, "bond_order": 0.26}, {"atoms": "O9–H16", "length_ang": 1.077, "bond_order": 0.56}, {"atoms": "O10–H20", "length_ang": 2.257, "bond_order": 0}]}], "net_reaction": {"about": "That bond's reaction with the neutral reagent, between separate molecules in the continuum with no explicit water, each at 1 mol/L but for water, which is pure. Against eight measured equilibria, ωB97M-V's net reactions are 28 kJ/mol (109%) too favourable for the four in which HF replaces a borate's OH, and 6 (47%) off on average for the rest. Against the NBS tables (Wagman et al., J. Phys. Chem. Ref. Data 11, Suppl. 2, 1982), ωB97M-V in SMD hydrates a lone HF 14 kJ/mol (43%) too weakly, and a water 4 kJ/mol (16%) too strongly, which by itself makes the side with HF too high.", "smiles": "F + F[Si](F)(F)N[SiH3] >> F[Si](F)(F)F + N[SiH3]", "free_energy_at_25_C_kJ_per_mol": {"ωB97M-V": -42.2, "PBE0-D3(BJ)": -39.2, "r²SCAN-D4": -49.1, "LC-ωPBE-D3(BJ)": -36.0, "CCSD(T)": -45.0, "ωB97M-V in C-PCM": -45.2}, "energy_without_thermal_terms_by_ωB97M-V_kJ_per_mol": -36.1}, "other_saddles_or_held_points": {"about": "These are the structures' own B3LYP-D4 energies, with no thermal terms, above the reactants' complex. None is on the paths above.", "list": [{"between": ["intermediate 3", "an adduct"], "is_a_saddle": true, "energy_kJ_per_mol": -21.9, "changing_bonds_ang": ["Si–F 2.77", "F–H 1.03", "O–H 1.37"]}, {"between": ["an adduct", "an adduct"], "is_a_saddle": true, "energy_kJ_per_mol": -12.9, "changing_bonds_ang": ["N–H 1.30", "F–H 1.15", "F–H 1.61", "O–H 1.08", "O–H 1.39"]}, {"between": ["the products' complex", "intermediate 4"], "is_a_saddle": true, "energy_kJ_per_mol": -10.4, "changing_bonds_ang": ["Si–N 3.08", "O–H 1.39", "O–H 1.08"]}]}, "starts_in_the_search": 8944, "series": ["Si–NHSiH₃, with NH₂ or F on the centre, in which what changes is the number of F groups on the centre", "Si–NHSiH₃, with OH or F on the centre, in which what changes is the number of F groups on the centre", "SiF–NHSiH₃, with F or NHSiH₃ on the centre, in which what changes is the number of NHSiH₃ groups on the centre", "SiF₃ bound to N, in which what changes is the group that leaves", "SiF₃ bound to SiH₃ through a bridge, in which what changes is the bridge", "SiF₃–NHSiH₃ with each etchant"], "structures_ang": {"the separate cluster": ["F -2.493 -0.786 0.443", "Si -0.960 -1.150 0.191", "F -0.866 -1.523 -1.352", "F -0.737 -2.488 1.025", "N 0.131 0.044 0.590", "Si 0.981 1.204 -0.412", "H 0.312 0.137 1.595", "H 0.671 2.580 0.040", "H 0.517 0.998 -1.800", "H 2.444 0.985 -0.320"], "the reactants' complex": ["F 1.399 -2.096 -1.239", "Si 1.978 -1.235 -0.026", "F 1.808 -2.160 1.257", "F 3.540 -1.153 -0.337", "N 1.317 0.274 0.190", "Si 1.701 1.795 -0.576", "F -2.393 1.632 -0.388", "O -1.137 0.491 1.803", "O -1.360 -1.933 0.525", "O -1.749 -0.356 -1.608", "H 0.503 0.314 0.827", "H 2.870 1.562 -1.454", "H 0.556 2.280 -1.383", "H 2.025 2.817 0.449", "H -2.113 0.815 -0.935", "H -1.672 1.055 1.208", "H -1.304 0.808 2.703", "H -1.363 -1.180 1.161", "H -2.128 -2.475 0.761", "H -1.584 -1.026 -0.886", "H -0.895 -0.230 -2.051"], "saddle 1": ["F -1.912 2.288 -1.155", "Si -0.558 1.585 -0.683", "F 0.515 2.738 -1.063", "F -0.464 1.620 0.911", "N 0.061 0.259 -1.525", "Si 1.225 0.293 -2.847", "F -2.155 -0.046 -0.097", "O 0.312 -1.139 2.873", "O -2.162 -0.882 2.100", "O 1.799 -1.079 0.591", "H -0.543 -0.566 -1.512", "H 0.781 1.180 -3.949", "H 1.335 -1.100 -3.333", "H 2.533 0.770 -2.345", "H -2.156 -0.427 0.950", "H 0.486 -1.990 3.304", "H 0.885 -1.130 2.063", "H -2.587 -0.242 2.695", "H -1.207 -0.990 2.427", "H 2.570 -0.498 0.681", "H 1.243 -0.646 -0.088"], "intermediate 1": ["F 1.678 -2.825 0.258", "Si 0.575 -1.749 0.944", "F 1.797 -0.741 1.361", "F 0.185 -2.849 2.089", "N -0.296 -1.566 -0.542", "Si -1.918 -0.938 -0.709", "F -0.526 -0.639 1.701", "O -0.165 2.017 1.729", "O 1.192 0.555 -1.845", "O 0.602 2.636 -0.571", "H -0.033 -2.243 -1.260", "H -2.346 -1.249 -2.096", "H -1.949 0.531 -0.523", "H -2.886 -1.557 0.230", "H -0.284 1.040 1.774", "H 0.511 2.231 2.392", "H 0.279 2.374 0.401", "H 0.732 -0.209 -1.414", "H 2.141 0.356 -1.787", "H -0.145 3.061 -1.031", "H 0.856 1.764 -1.102"], "saddle 2": ["F -0.352 1.251 -1.312", "Si -0.760 -0.319 -1.865", "F 0.808 -0.567 -2.231", "F -1.153 -1.857 -2.408", "N -1.358 -0.703 -0.230", "Si -2.031 0.571 0.831", "F -1.723 0.354 -2.992", "O 2.451 -0.141 1.478", "O 1.915 2.065 0.014", "O 0.512 -1.767 1.088", "H -1.986 -1.515 -0.268", "H -2.890 1.499 0.067", "H -2.839 -0.144 1.846", "H -0.916 1.285 1.483", "H 0.860 -2.535 0.604", "H 2.491 0.132 2.408", "H 1.296 -1.119 1.241", "H 2.285 0.693 0.960", "H 2.607 2.252 -0.639", "H -0.344 -1.252 0.438", "H 1.128 1.818 -0.512"], "intermediate 2": ["F 1.841 0.525 -2.273", "Si 1.405 1.350 -0.937", "F 0.352 2.583 -1.045", "F 1.895 0.881 0.539", "N -0.074 0.152 -0.768", "Si -1.138 -0.146 -2.197", "F 2.703 2.370 -1.101", "O 0.139 -1.204 2.717", "O 0.838 -2.337 0.319", "O -1.413 0.885 1.702", "H -0.643 0.474 0.041", "H -2.468 -0.530 -1.681", "H -0.527 -1.245 -2.969", "H -1.215 1.096 -2.990", "H 0.302 -0.772 -0.449", "H -0.399 -1.750 3.310", "H -0.452 -0.470 2.434", "H 1.803 -2.423 0.292", "H 0.633 -2.013 1.231", "H -1.206 1.768 2.048", "H -2.377 0.805 1.776"], "saddle 3": ["F 0.785 1.942 2.277", "Si 0.717 1.371 0.764", "F 0.091 2.501 -0.231", "F 2.253 1.803 0.339", "N -1.084 0.741 1.002", "Si -1.379 -0.662 2.115", "F 1.146 -0.215 0.749", "O -1.914 -0.108 -1.596", "O 2.484 -1.697 -1.369", "O 0.707 0.270 -2.131", "H -1.459 0.468 0.059", "H -1.136 -1.888 1.335", "H -0.469 -0.540 3.269", "H -2.792 -0.571 2.541", "H 1.354 -0.462 -2.000", "H 2.266 -1.524 -0.437", "H -0.982 -0.065 -1.925", "H -2.147 -1.048 -1.610", "H -1.662 1.544 1.281", "H 2.208 -2.615 -1.521", "H 1.012 0.757 -2.911"], "intermediate 3": ["F -1.703 -0.593 1.706", "Si -0.133 -0.203 1.265", "F 0.382 -0.019 2.842", "F 1.327 0.287 0.609", "N -0.669 1.678 1.266", "Si -1.251 2.486 -0.248", "F 0.320 -1.831 1.214", "O 2.069 -2.856 -0.652", "O -0.741 -0.316 -0.508", "O 0.954 -0.996 -2.278", "H 0.137 2.203 1.628", "H -2.534 1.872 -0.631", "H -0.204 2.357 -1.275", "H -1.451 3.910 0.105", "H 1.534 -2.545 0.107", "H 2.989 -2.681 -0.399", "H 1.446 -1.719 -1.807", "H -1.558 -0.825 -0.636", "H -1.385 1.784 1.996", "H -0.072 -0.580 -1.253", "H 0.544 -1.414 -3.052"], "saddle 4": ["F -2.498 -0.792 -1.516", "Si -2.168 -0.106 -0.015", "F -1.659 0.517 1.476", "F -3.673 0.493 0.158", "N 0.883 -1.427 -0.008", "Si 1.405 -1.582 -1.638", "F -2.113 -1.607 0.636", "O -1.120 0.995 -0.760", "O 0.962 2.056 0.170", "O 0.851 0.997 2.445", "H 0.879 1.616 3.193", "H 2.727 -2.247 -1.841", "H 1.508 -0.221 -2.221", "H 0.398 -2.380 -2.381", "H 1.025 1.663 1.138", "H -0.089 0.733 2.350", "H 0.599 -2.250 0.519", "H 0.103 1.625 -0.247", "H 1.321 -0.743 0.606", "H -1.077 0.916 -1.725", "H 1.733 1.745 -0.339"], "the products' complex": ["F -0.388 -0.830 -1.609", "Si 0.597 0.338 -2.365", "F 1.610 1.458 -3.115", "F 1.887 -0.317 -1.594", "N 0.391 -1.524 1.010", "Si 1.907 -0.630 1.506", "F 0.199 -0.293 -3.817", "O -2.381 1.428 0.156", "O -1.824 -0.337 2.146", "O -0.313 1.529 -1.645", "H 0.430 -2.529 1.224", "H 3.044 -1.285 0.841", "H 1.697 0.768 1.096", "H 1.961 -0.778 2.973", "H -3.176 1.179 -0.339", "H -1.654 1.433 -0.511", "H 0.181 -1.433 -0.004", "H -2.051 0.331 1.447", "H -0.459 -1.128 1.506", "H -0.038 2.436 -1.846", "H -1.619 0.182 2.939"], "intermediate 4": ["F 0.714 -0.697 2.184", "Si -0.257 0.361 1.305", "F -0.497 -0.872 0.066", "F -0.042 1.637 2.378", "N -1.237 1.618 0.123", "Si -1.886 1.013 -1.446", "F 1.140 0.875 0.411", "O -1.734 -0.084 2.058", "O 1.364 -2.339 -0.886", "O 3.107 -0.707 -0.355", "H -0.619 2.420 -0.049", "H -2.583 2.152 -2.089", "H -2.849 -0.067 -1.167", "H -0.754 0.584 -2.286", "H 1.265 -2.441 -1.850", "H -2.079 -0.932 1.749", "H 0.564 -1.826 -0.551", "H 2.216 -1.672 -0.682", "H -2.006 1.995 0.689", "H 2.497 -0.023 0.021", "H 3.677 -0.995 0.377"], "saddle 5": ["F -2.010 0.416 -1.847", "Si -1.049 0.448 -0.451", "F 0.265 -0.257 -1.365", "F -2.358 0.966 0.489", "N -1.659 -1.417 -0.164", "Si -0.927 -2.358 1.190", "F -0.100 0.235 0.972", "O 2.157 1.997 0.829", "O 2.661 0.535 -1.099", "O -0.411 2.017 -0.724", "H 2.938 1.056 -1.875", "H -1.519 -3.716 1.122", "H 0.528 -2.448 0.976", "H -1.301 -1.724 2.466", "H 2.511 1.644 1.662", "H 2.545 1.198 -0.259", "H 1.729 0.186 -1.279", "H -1.524 -1.920 -1.049", "H -0.993 2.716 -0.398", "H 1.195 1.806 0.848", "H -2.679 -1.379 -0.046"]}, "run_times": ["search by a learned potential (OrbMol-v2) plus a model of solvation, 4 runs (11 to 21 atoms): 125 to 1,448 s each on 16 vCPUs (AMD EPYC).", "convergence of saddles, with the descents to their ends, by B3LYP-D4 in C-PCM water, in PySCF, 10 runs (21 atoms): 211 to 1,636 s each on 8 vCPUs (AMD EPYC, Intel Xeon).", "relaxation of the lowest candidates by B3LYP-D4 in C-PCM water, in PySCF, 6 runs (21 atoms): 195 to 374 s each on 8 vCPUs (AMD EPYC).", "vibrations by B3LYP-D4 in C-PCM water, in PySCF, 11 runs (21 atoms): 353 to 558 s each on 16 vCPUs (AMD EPYC, Intel Xeon).", "def2-TZVPD single points in PySCF, in four functionals in SMD water, and in ωB97M-V also in C-PCM and a vacuum, 18 runs (2 to 21 atoms): 11 to 651 s each on 4 vCPUs (AMD EPYC, Intel Xeon).", "search by a learned potential (OrbMol-v2) plus a model of solvation, 4 runs (2 to 10 atoms): 11 to 213 s each on 4 vCPUs (AMD EPYC, Intel Xeon).", "relaxation of the lowest candidates by B3LYP-D4 in C-PCM water, in PySCF, 9 runs (2 to 11 atoms): 12 to 163 s each on 4 vCPUs (AMD EPYC, Intel Xeon).", "vibrations by B3LYP-D4 in C-PCM water, in PySCF, 6 runs (2 to 11 atoms): 7 to 113 s each on 4 vCPUs (AMD EPYC, Intel Xeon)."]}